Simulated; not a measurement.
{"formula": "RbCoTaS3", "space_group": "P2_1/m", "property": "relaxed structure and formation energy", "method": {"name": "r²SCAN", "program": "dft", "known_error": "On magnetic metals in our tests, it missed measured formation enthalpies by 0.08 eV per atom and volumes by 2% on average. Its competing phases and elements may have used any of our builds. Put on one zero, their energies agreed within 0.13 meV per atom in nine of ten, but about one magnetic run in fifty ended in another state."}, "notes": ["A learned potential took the relaxation's first steps, and DFT finished it. No distortion of lower symmetry was looked for, except any that an order of spins or orbitals brings, so the crystal may be unstable against one.", "The values with spin–orbit coupling rest on a further run, with no atom moved and the spins started along c. All the others leave it out.", "The hull is built from a list of measured and predicted phases of these elements, in the same method. Most of those were relaxed by a learned potential and then loosely by DFT, which in a few left the potential's cell as it was.", "In our tests the cohesive energies of 22 transition metals missed by 0.4 eV per atom on average, and a compound carries its elements' errors in proportion.", "The states at the Fermi level are averaged over about 0.1 eV.", "A label such as S1 counts that element's sites, in the structure's order.", "Our list of phases has no other structure of this formula, so none was compared.", "Without a U, r²SCAN can turn an insulating sulfide or selenide with moments into a metal, as r²SCAN did GaV₄S₈ in our tests, though most such metals had no gap in HSE06 either.", "r²SCAN can give a metal moments that are too large, or that the real one lacks, and can choose the wrong order.", "r²SCAN puts the magnetic metals Cr, Fe and Co too low in energy beside many of their compounds, so this crystal's energy above the hull may be too high."], "caution": "Some of these results are doubtful; see the notes after them.", "structure": {"cell": {"a": 8.673, "b": 3.531, "c": 9.382, "beta": 116.52}, "sites": [["Rb", "2e", 0.2406, 0.25, 0.2577], ["Co", "2e", 0.0851, 0.25, 0.6061], ["Ta", "2e", 0.6993, 0.25, 0.1721], ["S", "2e", 0.1185, 0.25, 0.8576], ["S", "2e", 0.5262, 0.25, 0.8643], ["S", "2e", 0.7861, 0.25, 0.4524]], "relaxed_in": "r²SCAN", "before_relaxation": {"source": "a guess, made by putting other elements into a known structure and scaling its cell", "space_group": "P2_1/m", "cell": {"a": 8.517, "b": 3.614, "c": 9.352, "beta": 114.29}, "sites": [["Rb", "2e", 0.2356, 0.25, 0.2586], ["Co", "2e", 0.0904, 0.25, 0.6089], ["Ta", "2e", 0.7002, 0.25, 0.1743], ["S", "2e", 0.1133, 0.25, 0.8608], ["S", "2e", 0.5325, 0.25, 0.8632], ["S", "2e", 0.7839, 0.25, 0.4558]]}}, "values": {"formation_energy_eV_per_atom": -1.132, "energy_above_hull_meV_per_atom": 32, "cohesive_energy_eV_per_atom": 4.85, "band_gap_eV": 0.0, "states_at_fermi_level_per_eV_per_atom": 0.16, "unenhanced_sommerfeld_coefficient_mJ_per_K2_per_mol_of_atoms": 0.38, "density_g_per_cm3": 5.45, "volume_Å3_per_atom": 21.42, "magnetic_order": "ferromagnetic", "kind_of_order_is_decided_in_this_method": false, "net_moment_μB_per_formula_unit": 1.2, "formation_energy_with_spin_orbit_eV_per_atom": -1.128, "band_gap_with_spin_orbit_eV": 0.0, "states_at_fermi_level_with_spin_orbit_per_eV_per_atom": 0.17, "dimensions_of_bonding": 3, "is_polar": false, "nearest_neighbours_Å": {"Co–S": 2.24, "Ta–S": 2.39, "Rb–S": 3.25}, "neighbours": {"Rb": "7 S at 3.25 to 3.42 Å", "Co": "4 S (1 at 2.24, 2 at 2.28 and 1 at 2.34 Å), 2 Co at 2.58 Å and 2 Ta at 2.73 Å [CoS₄ tetrahedron, angles 101 to 114°]", "Ta": "6 S at 2.39 to 2.59 Å and 2 Co at 2.73 Å [TaS₆ octahedron, angles 80 to 103°]", "S1": "1 Co at 2.24 Å, 2 Ta at 2.47 Å and 3 Rb (2 at 3.31 and 1 at 3.42 Å)", "S2": "3 Ta (2 at 2.54 and 1 at 2.59 Å) and 2 Rb at 3.25 Å", "S3": "3 Co (2 at 2.28 and 1 at 2.34 Å), 1 Ta at 2.39 Å and 2 Rb at 3.34 Å"}, "shortest_distances_of_other_pairs_Å": {"Rb–Rb": 3.53, "Ta–Ta": 3.53, "Rb–Co": 3.99}, "lowest_mixture_of_other_formulas": [{"formula": "RbTa3S6", "space_group": "P-62m", "share_of_atoms": 0.417, "formation_energy_eV_per_atom": -1.383, "structure_is_from": "our own calculations"}, {"formula": "Rb3TaS4", "space_group": "Pnma", "share_of_atoms": 0.333, "formation_energy_eV_per_atom": -1.506, "structure_is_from": "the Materials Project"}, {"formula": "CoS", "space_group": "F-43m", "share_of_atoms": 0.167, "formation_energy_eV_per_atom": -0.51, "structure_is_from": "our own calculations"}, {"formula": "Co", "share_of_atoms": 0.083}], "energy_above_that_mixture_meV_per_atom": 32}, "notes_on_the_results": {"notes": ["Another state ties with parallel spins, which are shown by convention.", "Through its 4 S, Co shares edges with 2 Co and 2 Ta, and corners with 2 Co (Co–S–Co 101°) and 1 Ta. Through its 6 S, Ta shares edges with 2 Co and 4 Ta, and a corner with 1 Co. That count leaves out Rb.", "The formation energy is relative to bcc Rb, ferromagnetic fcc Co (lower in r²SCAN than its usual form), bcc Ta and orthorhombic S₈.", "The magnetic order is undecided, since the lowest states are too close to rank with confidence.", "Its electrons could fill whole bands, but these overlap the next by at least 0.71 eV."]}, "run_times": {"relaxation_and_ground_state": ["The learned potential PET-OMat, first guess at the structure, which DFT may not use (12 atoms): 9 s on 4 vCPUs (Intel Xeon).", "r²SCAN single point, 2 runs (12 atoms): 17 s (40 k-points, spin-polarised) and 28 s (180 k-points, light settings) on 4 vCPUs (Intel Xeon).", "r²SCAN single point, 22 runs (spin-polarised): from 9 s (12 atoms, 192 k-points, light settings) to 3.3 min (48 atoms, 140 k-points) on 16 vCPUs (Intel Xeon), summing to 16 min.", "r²SCAN relaxation, 2 runs (spin-polarised, 6 steps): 24 s (12 atoms, 168 k-points) and 5.0 min (48 atoms, 48 k-points) on 16 vCPUs (Intel Xeon).", "r²SCAN single point, 3 runs (12 atoms, spin-polarised, light settings): from 38 s to 48 s (both of those: 180 k-points) on 16 vCPUs (Intel Xeon), summing to 2.2 min.", "r²SCAN single point with band energies, 2 runs (12 atoms, 560 k-points, spin-polarised): 43 s (bands at 21 k-points) and 1.7 min (bands at 268 k-points) on 16 vCPUs (Intel Xeon).", "r²SCAN single point with density of states (12 atoms, 72 k-points, 576-point k-mesh for the density of states, spin-polarised): 28 s on 16 vCPUs (Intel Xeon).", "r²SCAN+SOC single point with density of states (12 atoms, 72 k-points, 576-point k-mesh for the density of states): 79 s on 16 vCPUs (Intel Xeon).", "Together these used 7.4 vCPU-hours."]}}